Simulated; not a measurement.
{"formula": "AgRhS2", "space_group": "P2_1/m", "property": "effective masses", "method": {"name": "r²SCAN without spin–orbit coupling or phonons, as the bare bands' conductivity masses, averaged over each edge's carriers at 300 K", "program": "The DFT code and BoltzTraP2 26.3.1", "known_error": "We have no test on the edges of a gap that may lie between d levels, whose masses depend strongly on the functional."}, "notes": ["A carrier's mass is the harmonic mean over directions.", "The distance to the next band is the least at one k-point, among the states within 0.1 eV of the edge.", "Coordinates of k are in the reciprocal axes of the conventional cell.", "The remaining notes are on the crystal's structure and ground state.", "r²SCAN puts Cu's and Ag's filled d levels too high, so such a compound's gap is typically 0.6 to 1.1 eV too narrow, and can close."], "caution": "Some of these results are doubtful; see the notes after them.", "structure": {"cell": {"a": 6.127, "b": 3.534, "c": 7.43, "beta": 105.97}, "sites": [["Ag", "2e", 0.2211, 0.25, 0.001], ["Rh", "2e", 0.7501, 0.25, 0.4971], ["S", "2e", 0.1362, 0.25, 0.6691], ["S", "2e", 0.3576, 0.25, 0.333]], "relaxed_in": "r²SCAN", "starting_structure": "a calculated one from the Open Quantum Materials Database"}, "values": {"electron_mass_mₑ": 0.32, "electron_masses_by_direction_mₑ": {"normal to the ab plane": 0.28, "along b": 0.33, "along a": 0.37}, "electron_density_of_states_mass_mₑ": 1.0, "effective_density_of_conduction_states_at_300_K_per_cm3": 2.5e+19, "conduction_bottom_at": "near k = (0.31, 0.31, −0.4)", "distance_to_the_next_conduction_band_eV": 0.53, "hole_mass_mₑ": 1.4, "hole_masses_by_direction_mₑ": {"at 7° from the normal to the ab plane": 0.96, "along b": 1.6, "at 7° from a": 1.8}, "hole_density_of_states_mass_mₑ": 5.5, "effective_density_of_valence_states_at_300_K_per_cm3": 3.2e+20, "valence_top_at": "near k = (0.13, 0.17, −0.5)", "distance_to_the_next_valence_band_eV": 0.02}, "ground_state": {"method": "r²SCAN", "program": "dft", "energy_above_hull_meV_per_atom": 0, "magnetic_order": "none"}, "notes_on_the_results": {"notes": ["HSE06 puts the valence top near k = (0.2, 0.17, 0.3), so the holes' masses may differ from these.", "The gap of these bands, 0.90 eV, is well under HSE06's with spin–orbit coupling, 1.62, but HSE06 can overstate the gaps of such compounds, so either may be the nearer."]}, "run_times": {"this_property": ["r²SCAN single point with band energies, 2 runs (8 atoms, 60 k-points): 7 s (bands at 2 k-points) and 12 s (bands at 95 k-points) on 4 vCPUs (AMD EPYC).", "r²SCAN single point with band energies, 4 runs (8 atoms, 60 k-points): from 7 s (bands at 247 k-points) to 9 s (bands at 320 k-points) on 16 vCPUs (AMD EPYC), summing to 33 s.", "BoltzTraP2, band interpolation and Boltzmann transport (8 atoms, 6 bands, 580 irreducible k-points): 9 s on 4 vCPUs (AMD EPYC).", "Together these used 11 vCPU-minutes."]}}